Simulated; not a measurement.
{"formula": "K2InAsCl6", "space_group": "R3", "property": "refractive index and optical absorption", "method": {"name": "r²SCAN+rVV10 by independent particles, moved to HSE06's gap, without excitons, local fields, phonons or spin–orbit coupling", "program": "dft", "known_error": "In our tests on 54 crystals with direct gaps over 1.2 eV, it missed the refractive index measured below the gap by 3% on average, while Abbe numbers were about a quarter too high, and absorption near the edge was often only half the measured."}, "notes": ["The onsets share the error of HSE06's gap. In our tests on 150 semiconductors to which it gave 1 to 4 eV, HSE06 missed the measured gap by 0.3 eV on average, and was up to about 1 eV too narrow in ionic ones.", "The remaining notes are on the crystal's structure and ground state.", "The gap of a halide in r²SCAN+rVV10 is typically 25 to 35% too narrow, by our tests."], "caution": "Some of these results are doubtful; see the notes after them.", "values": {"refractive_index_at_long_wavelengths": 2.23, "electronic_permittivity": 4.98, "refractive_index_at_589_nm": 2.64, "refractive_index_at_589_nm_by_polarisation": {"across c": 2.64, "along c": 2.66}, "birefringence_at_long_wavelengths": 0.018, "birefringence_at_589_nm": 0.023, "abbe_number": null, "onset_of_direct_absorption_at_1_per_μm_eV": 1.66, "onset_above_band_gap_eV": 0.03, "onset_of_direct_absorption_at_10_per_μm_eV": 2.34, "direct_absorption_at_589_nm_per_μm": 6.9, "efficiency_of_an_ideal_solar_cell_0.5_μm_thick_by_direct_absorption_percent": 28.7}, "structure": {"cell": {"a": 7.486, "c": 18.434}, "sites": [["K", "3a", 0, 0, 0], ["K", "3a", 0, 0, 0.494], ["In", "3a", 0, 0, 0.2193], ["As", "3a", 0, 0, 0.7143], ["Cl", "9b", 0.0341, 0.4291, 0.4548], ["Cl", "9b", 0.0899, 0.7222, 0.298]], "relaxed_in": "r²SCAN+rVV10", "starting_structure": "a guess, made by putting other elements into a known structure and scaling its cell"}, "ground_state": {"method": "r²SCAN+rVV10", "program": "dft", "energy_above_hull_meV_per_atom": 219, "magnetic_order": "none"}, "notes_on_the_results": {"notes": ["Every transition is moved up by 0.41 eV, which makes the least direct gap 1.63 eV, as in HSE06. That is also its band gap.", "The transition across r²SCAN+rVV10's least direct gap, at Γ, is allowed: its Kane energy 2|p|²/m is 4.65 eV, as a mean over polarisations (7.0 across c and 0.00 along c). That is summed over the 2 transitions within about 0.03 eV of the lowest. Another strong transition lies only 0.13 eV higher, and isn't counted.", "Some polarisation reaches 1 per μm at 1.65 eV, and at 1.77 eV all of them do, a spread of 0.13 eV. By axis, it is first reached at 1.65 eV across c and 1.77 eV along c.", "Up to 9 eV, the mean ε₂, smoothed by 0.1 eV, has peaks of 6.8 at 3.2 eV, 3.1 at 4.5 eV, 5.1 at 5.9 eV and 2.2 at 7.5 eV.", "Light of 589 nm lies above the direct gap, so the index there is the real part of a complex one, which we haven't tested and which can change fast with the wavelength. The mean index rises by 0.3211 from 656 to 486 nm, for an Abbe number of 5.1, which doesn't count, since the crystal absorbs at or near those wavelengths.", "Sunlight (AM1.5G) offers 24.6 mA/cm² above the band gap of 1.63 eV, of which a film 500 nm thick on a mirror, with no reflection at its front, absorbs 23.5. With only the radiative loss of a perfect absorber with that gap, a film's efficiency would be 28.7%.", "Spin–orbit coupling, which is left out, narrows the least direct gap by 0.17 eV, and may move the onsets by as much. The absorption at 589 nm could then be much stronger.", "The remaining notes are on the crystal's structure and ground state.", "The crystal's relaxation moved far from the starting structure."]}, "run_times": {"this_property": ["HSE06 single point (10 atoms, 4×4×4 k-mesh): 20 s on 16 vCPUs (Intel Xeon).", "r²SCAN+rVV10 single point with independent-particle optics (10 atoms, 4×4×4 k-mesh, 97 bands, k·p interpolation between the k-points): 29 s on 4 vCPUs (AMD EPYC).", "r²SCAN+rVV10 single point with independent-particle optics (10 atoms, 4×4×4 k-mesh, 1 k-point for the optics, 17 empty bands): 23 s on 4 vCPUs (AMD EPYC).", "Together these used 8.8 vCPU-minutes."]}}